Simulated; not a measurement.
{"material": "amorphous Si₈₉Ca₁₁ oxynitride with 27% N", "family": "silicate glasses and oxynitrides", "design": {"base": "Si", "second": "Ca", "second_percent": 11, "third": null, "third_percent": 0, "fourth": null, "fourth_percent": 0, "nitrogen": 27}, "nominal_atomic_percent": {"Ca": 4.13, "N": 16.87, "O": 45.61, "Si": 33.39}, "method": "One cell of this glass, which learned potentials quenched from the melt and DFT then relaxed. One cell's values scatter about the glass's. Springs kept the hot anions from pairing. So fast a quench leaves more disorder than a real glass has, and the composition may really crystallise or unmix. VASP then calculated the cells in r²SCAN+rVV10 at one k-point, without spin. A cell counts as relaxed if no force is over 0.15 eV/Å. A learned potential proposes how the ions follow a strain or a field, and directions in which it slides are pinned. That can leave one cell's modulus a fifth too high. The moduli are Voigt's averages, an upper bound. Neighbours are counted within 1.32 times the cation's usual distance to its three nearest anions, and their means are over the cations. The mean bond length averages each kind of bond's median. The formation energy is from the elements' crystals and molecules, whose runs had their own cutoff and k-meshes, with no correction. The electrons' responses are plain r²SCAN's. The spectrum is of independent electrons on a finer mesh, with the empty bands raised by HSE06's shift. Tauc's line is fitted where α is 30,000 to 200,000 per cm, and no gap is given where it ends well below the cells' lowest transitions. The index is at 633 nm, from ε∞ in a finite field, with that spectrum's dispersion.", "check_against_measurements": {"summary": "Against measurements on dense films and bulk glasses of oxides and oxynitrides, this method's mean error, and its root-mean-square error in a change, were: density 1% low and 5% (45 cases); Young's modulus 18% low and 21% (29 cases); index 1% high and 3% (34 cases); dielectric constant κ 3% low and 37% (76 cases); Tauc gap 13% low and 23% (31 cases, and 1 with no value). Over amorphous materials of all sorts, they were 1% high and 2% for 50 bond lengths, and 1% high and 13% for 53 coordination numbers. No formation energy or thermal conductivity was compared.", "properties": {"density": {"bar": "met", "least_change_taken_as_resolved": "12%"}, "Young's modulus": {"bar": "missed, with an error in a change of 21% (23% among films), against a bar of 11% and 64% for predicting no change", "least_change_taken_as_resolved": "26%"}, "refractive index": {"bar": "missed, with an error in a change of 4.1% among films, against a bar of 3.5% and 19% for predicting no change", "least_change_taken_as_resolved": "7%"}, "dielectric constant κ": {"bar": "missed, with an error in a change of 37% (45% among films), against a bar of 15% and 90% for predicting no change", "least_change_taken_as_resolved": "45%"}, "Tauc gap": {"bar": "missed, with an error in a change of 23%, against a bar of 9% and 39% for predicting no change", "least_change_taken_as_resolved": "26%"}, "mean bond length": {"bar": "missed, with an error in a change of 2.7% among films, against a bar of 2% and 22% for predicting no change", "least_change_taken_as_resolved": "4%"}, "mean coordination number": {"bar": "missed, with an error in a change of 13% (15% among films), against a bar of 10% and 69% for predicting no change", "least_change_taken_as_resolved": "17%"}}}, "atoms_in_the_cell": {"Ca": 4, "N": 18, "O": 47, "Si": 35}, "density_g_per_cm3": 2.481, "youngs_modulus_gpa": 101.559, "mean_coordination": 4.154, "mean_bond_length_angstrom": 1.767, "formation_energy_ev_per_atom": -2.428, "static_dielectric_constant": 5.552, "refractive_index": 1.617, "tauc_gap_ev": 6.332, "bulk_modulus_gpa": 65.925, "shear_modulus_gpa": 40.844, "electronic_dielectric_constant": 2.573, "hse06_gap_between_levels_at_gamma_ev": 5.016, "failures": [], "structure_from_the_learned_potential": {"cubic_cell_side_angstrom": 11.293, "positions_angstrom": {"Ca": [[10.941, 10.537, 1.194], [1.604, 2.059, 9.527], [4.037, 11.086, 7.872], [2.802, 11.093, 2.882]], "N": [[3.685, 4.454, 2.194], [8.199, 2.87, 2.879], [2.461, 6.965, 2.593], [4.016, 9.237, 3.635], [0.585, 10.122, 3.404], [7.325, 7.775, 8.319], [10.501, 3.295, 3.695], [10.371, 2.925, 10.047], [6.044, 3.106, 6.697], [5.858, 3.736, 1.474], [6.282, 9.514, 1.998], [7.263, 7.699, 11.229], [6.563, 10.398, 7.128], [8.507, 3.928, 5.609], [10.381, 4.473, 7.701], [8.179, 9.786, 9.386], [5.665, 5.957, 6.608], [11.039, 7.448, 2.987]], "O": [[9.189, 9.041, 7.146], [5.948, 5.964, 9.464], [6.615, 11.11, 11.043], [3.897, 6.684, 4.761], [11.179, 5.732, 10.067], [9.333, 0.516, 10.677], [11.212, 7.03, 7.709], [3.855, 3.644, 5.888], [11.144, 1.794, 7.903], [1.031, 5.36, 1.536], [3.372, 9.064, 8.18], [3.23, 0.548, 9.944], [5.812, 5.149, 3.975], [6.396, 1.08, 1.908], [1.165, 1.519, 3.646], [3.493, 4.378, 10.728], [0.224, 0.323, 5.754], [10.277, 1.833, 1.274], [1.637, 4.805, 8.635], [9.953, 0.624, 3.489], [0.937, 2.87, 5.828], [8.949, 5.567, 3.459], [9.25, 6.514, 6.163], [5.083, 2.625, 3.9], [4.948, 8.311, 10.222], [8.584, 2.443, 7.818], [7.841, 5.159, 7.922], [7.956, 2.536, 0.223], [10.72, 8.544, 5.417], [2.977, 6.793, 9.619], [8.669, 9.803, 0.734], [0.452, 7.738, 0.437], [1.789, 8.168, 4.801], [2.253, 1.171, 7.424], [1.726, 4.314, 3.859], [9.661, 7.728, 10.07], [7.529, 1.261, 5.623], [6.414, 10.466, 4.384], [5.056, 6.166, 0.557], [6.235, 7.789, 4.379], [8.374, 7.898, 2.503], [4.243, 11.031, 0.998], [4.921, 0.832, 5.783], [9.723, 6.219, 1.005], [4.122, 4.553, 8.305], [1.704, 0.006, 0.803], [2.713, 9.31, 10.748]], "Si": [[0.937, 6.999, 1.829], [7.589, 8.666, 1.328], [10.119, 7.797, 6.69], [7.073, 2.559, 1.591], [0.376, 8.6, 4.148], [8.153, 10.727, 10.712], [9.484, 2.102, 11.126], [0.786, 3.072, 4.245], [5.483, 6.454, 4.941], [2.961, 10.868, 11.178], [3.118, 7.859, 3.935], [5.111, 4.012, 3.033], [6.451, 0.007, 5.764], [8.124, 8.144, 9.807], [9.523, 6.761, 2.547], [7.705, 9.408, 7.774], [5.687, 9.202, 3.643], [10.552, 6.816, 11.034], [0.122, 0.242, 4.146], [0.147, 5.568, 8.476], [4.916, 4.405, 6.922], [10.046, 2.915, 8.425], [7.68, 2.652, 6.471], [3.441, 8.392, 9.586], [6.66, 6.278, 8.007], [9.032, 5.051, 6.814], [5.868, 11.004, 1.192], [5.781, 7.032, 10.703], [8.951, 4.037, 3.963], [2.27, 5.217, 2.624], [9.729, 2.082, 2.783], [3.077, 5.217, 9.335], [4.947, 2.452, 5.522], [4.53, 4.641, 0.716], [0.889, 1.49, 6.689]]}}, "structure_relaxed_by_dft": {"cubic_cell_side_angstrom": 11.286, "positions_angstrom": {"Ca": [[10.925, 10.568, 1.206], [1.608, 2.057, 9.522], [4.03, 11.057, 7.864], [2.814, 11.106, 2.892]], "N": [[3.681, 4.448, 2.199], [8.189, 2.872, 2.883], [2.464, 6.964, 2.574], [4.015, 9.233, 3.627], [0.603, 10.117, 3.401], [7.306, 7.78, 8.311], [10.489, 3.29, 3.707], [10.395, 2.924, 10.052], [6.034, 3.096, 6.695], [5.852, 3.731, 1.475], [6.286, 9.514, 1.99], [7.259, 7.693, 11.22], [6.54, 10.387, 7.12], [8.488, 3.927, 5.612], [10.37, 4.47, 7.697], [8.184, 9.783, 9.369], [5.65, 5.953, 6.6], [11.043, 7.442, 2.962]], "O": [[9.181, 9.039, 7.129], [5.932, 5.971, 9.466], [6.61, 11.101, 11.024], [3.898, 6.667, 4.732], [11.18, 5.726, 10.045], [9.33, 0.526, 10.669], [11.22, 7.03, 7.682], [3.846, 3.634, 5.88], [11.144, 1.798, 7.904], [1.038, 5.34, 1.519], [3.349, 9.05, 8.195], [3.216, 0.535, 9.936], [5.822, 5.133, 3.977], [6.404, 1.081, 1.9], [1.161, 1.524, 3.644], [3.503, 4.365, 10.727], [0.228, 0.326, 5.759], [10.262, 1.814, 1.288], [1.641, 4.795, 8.621], [9.945, 0.617, 3.501], [0.945, 2.874, 5.831], [8.954, 5.569, 3.46], [9.228, 6.512, 6.17], [5.083, 2.612, 3.897], [4.933, 8.318, 10.237], [8.578, 2.441, 7.826], [7.82, 5.154, 7.928], [7.961, 2.545, 0.221], [10.691, 8.518, 5.381], [2.968, 6.781, 9.636], [8.672, 9.795, 0.718], [0.461, 7.729, 0.412], [1.789, 8.149, 4.792], [2.267, 1.173, 7.42], [1.716, 4.33, 3.866], [9.651, 7.712, 10.045], [7.517, 1.259, 5.624], [6.407, 10.464, 4.374], [5.043, 6.175, 0.577], [6.234, 7.785, 4.369], [8.373, 7.896, 2.501], [4.24, 11.035, 0.999], [4.904, 0.821, 5.773], [9.721, 6.214, 0.995], [4.125, 4.541, 8.304], [1.698, 0.019, 0.819], [2.694, 9.297, 10.773]], "Si": [[0.946, 6.986, 1.802], [7.59, 8.662, 1.323], [10.111, 7.794, 6.675], [7.074, 2.563, 1.588], [0.381, 8.588, 4.133], [8.152, 10.726, 10.689], [9.489, 2.109, 11.123], [0.785, 3.079, 4.249], [5.483, 6.447, 4.933], [2.952, 10.859, 11.182], [3.12, 7.852, 3.918], [5.108, 4.004, 3.035], [6.442, 0.005, 5.756], [8.116, 8.139, 9.795], [9.524, 6.759, 2.539], [7.698, 9.406, 7.762], [5.687, 9.197, 3.633], [10.548, 6.809, 11.01], [0.128, 0.237, 4.15], [0.153, 5.565, 8.453], [4.907, 4.4, 6.916], [10.044, 2.915, 8.432], [7.674, 2.65, 6.476], [3.423, 8.382, 9.606], [6.645, 6.282, 8.005], [9.014, 5.048, 6.819], [5.869, 11.0, 1.186], [5.769, 7.035, 10.707], [8.941, 4.038, 3.968], [2.269, 5.218, 2.624], [9.716, 2.078, 2.798], [3.077, 5.208, 9.335], [4.942, 2.44, 5.52], [4.533, 4.642, 0.724], [0.897, 1.496, 6.692]]}}, "run_times": ["melt and quench on the learned potential PET-MAD-S 1.6 (with VASP's single points, to correct its pressure), 6 runs (96 to 104 atoms): 7,236 to 8,113 s each on 4 vCPUs (AMD EPYC, Intel Xeon).", "r²SCAN+rVV10 relaxation in VASP, 6 runs (96 to 104 atoms): 320 to 1,193 s each on 16 vCPUs (AMD EPYC).", "r²SCAN response to a field in VASP, 4 runs (96 to 104 atoms): 789 to 2,522 s each on 16 vCPUs (AMD EPYC, Intel Xeon).", "r²SCAN+rVV10 force constants in VASP, 4 runs (96 to 104 atoms): 401 to 756 s each on 16 vCPUs (AMD EPYC, Intel Xeon).", "r²SCAN+rVV10 elastic constants in VASP, 6 runs (96 to 104 atoms): 654 to 1,372 s each on 16 vCPUs (AMD EPYC, Intel Xeon).", "HSE06 levels in VASP, 4 runs (96 to 104 atoms): 155 to 195 s each on 16 vCPUs (AMD EPYC).", "r²SCAN optical spectrum in VASP, 4 runs (96 to 104 atoms): 315 to 779 s each on 16 vCPUs (AMD EPYC, Intel Xeon).", "r²SCAN response to a field in VASP (again, by damped steps, as the Born charges had missed their sum rule) (104 atoms): 3,245 s on 16 vCPUs (AMD EPYC)."]}